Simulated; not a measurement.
{"formula": "Zr9Mo4O3", "space_group": "P6_3/mmc", "property": "vacancy", "of": {"defect": "Zr vacancy", "site": ["Zr", "6h", 0.4539, 0.9078, 0.25], "charge": 0}, "method": {"name": "r²SCAN supercell, relaxed in a fixed cell", "program": "dft", "known_error": "In 25 pure metals the vacancy's energy was 0.3 eV from the measured one on average and up to 1.1 eV off; no alloy or metallic compound was checked, and of magnetic compounds only two oxides, whose O vacancies were 0.3 and 0.9 eV too high."}, "notes": ["It is in a supercell of 96 atoms that repeats every 12.1 Å.", "In the compound the chemical potential of Zr is at most its element's, and wherever it is lower, the vacancy costs less by as much.", "An element's sites are numbered in the order in which the structure lists them."], "values": {"formation_energy_with_its_atom_put_in_its_element_eV": 2.86, "the_same_with_no_atom_moved_eV": 3.4, "element_as": "ω-Zr (space group P6/mmm, lower in r²SCAN than its usual form)", "change_of_net_moment_muB": 0.0}, "structure": {"cell": {"a": 8.654, "c": 8.493}, "sites": [["Zr", "6h", 0.4539, 0.9078, 0.25], ["Zr", "12k", 0.2052, 0.4104, 0.562], ["Mo", "2a", 0, 0, 0], ["Mo", "6h", 0.1077, 0.2154, 0.25], ["O", "6g", 0.5, 0, 0]], "relaxed_in": "r²SCAN", "starting_structure": "a calculated one from the Materials Cloud three-dimensional crystals database, as copied in the data set Massive Atomic Diversity"}, "ground_state": {"method": "r²SCAN", "program": "dft", "energy_above_hull_meV_per_atom": 0, "magnetic_order": "none"}, "notes_on_the_results": {"notes": ["Of the sites that DFT relaxed, the cheapest is Zr1.", "Relaxing moves the nearest atoms: 2 O by 0.14 Å outwards on average.", "A learned potential (PET-OMat) finds the crystal itself ready to distort, which may be its own error, so DFT started from the undistorted crystal. Other minima weren't looked for, and one may be lower. Also relaxed: Zr2, 0.16 eV higher (its largest move is O's 0.14 Å). That comparison is only on the relaxation's coarser k-points."]}, "run_times": {"this_property": ["The learned potential PET-OMat, relaxations of a supercell with a vacancy (95 atoms, 2 defect positions): 1.9 min on 16 vCPUs (AMD EPYC).", "r²SCAN relaxation in a fixed cell, 3 runs (3×3×3 k-mesh): from 3.2 min (96 atoms, 4 steps) to 4.8 min (95 atoms, 6 steps) on 16 vCPUs (AMD EPYC), summing to 12 min.", "r²SCAN single point, 7 runs: from 47 s (32 atoms, 324 k-points) to 8.8 min (95 atoms, 108 k-points) on 16 vCPUs (AMD EPYC), summing to 39 min.", "r²SCAN single point (32 atoms, 81 k-points): 44 s on 4 vCPUs (AMD EPYC).", "Together these used 14 vCPU-hours.", "Its runs, timed or not, include those on the perfect crystal, but not any shared ones behind its element's energy."]}}